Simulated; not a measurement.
{"formula": "CrO(PO4)", "space_group": "Cc", "property": "effective masses", "method": {"name": "r²SCAN+U without spin–orbit coupling or phonons, as the bare bands' conductivity masses, averaged over each edge's carriers at 300 K", "program": "The DFT code and BoltzTraP2 26.3.1"}, "notes": ["A carrier's mass is the harmonic mean over directions.", "The distance to the next band is the least at one k-point, among the states within 0.1 eV of the edge.", "The moments are held in their order, which a real crystal may have lost at 300 K. Another order, even of nearly the same energy, can halve or double a heavy mass.", "Values are capped at 50 mₑ. A heavier mass is only rough, and the interpolation's noise can make it far too light.", "These masses can depend strongly on the U, and with the same U two codes differed by a quarter in one of our tests. Real carriers in such a crystal may hop as small polarons, which are left out.", "The remaining notes are on the crystal's structure and ground state.", "In our tests on oxides, the gap in r²SCAN with a U missed measured ones by 0.5 eV on average, and was about as often too wide as too narrow.", "r²SCAN+U can choose the wrong magnetic order, or give one to a crystal that really has none."], "caution": "Some of these results are doubtful; see the notes after them.", "structure": {"cell": {"a": 7.088, "b": 6.885, "c": 7.765, "beta": 100.59}, "sites": [["Cr", "4a", 0, 0.2072, 0], ["P", "4a", 0.2094, 0.4602, 0.7235], ["O", "4a", 0.0266, 0.424, 0.1466], ["O", "4a", 0.1308, 0.0506, 0.097], ["O", "4a", 0.1658, 0.3313, 0.8702], ["O", "4a", 0.2708, 0.335, 0.5798], ["O", "4a", 0.3748, 0.3958, 0.2876]], "relaxed_in": "r²SCAN+U (U = 1 eV on Cr)", "starting_structure": "a calculated one from the Alexandria database"}, "values": {"electron_mass_mₑ": 49, "electron_masses_by_direction_mₑ": {"at 5° from c": 34, "along b": 48, "at 5° from the normal to the bc plane": "over 50"}, "electron_density_of_states_mass_mₑ": 23, "effective_density_of_conduction_states_at_300_K_per_cm3": 2.9e+21, "distance_to_the_next_conduction_band_of_its_spin_eV": 0.0, "hole_mass_mₑ": 4.3, "hole_masses_by_direction_mₑ": {"at 12° from [10−1]": 3.2, "along b": 3.8, "at 7° from [101]": 7.6}, "hole_density_of_states_mass_mₑ": 3.9, "effective_density_of_valence_states_at_300_K_per_cm3": 1.9e+20, "distance_to_the_next_valence_band_of_its_spin_eV": 0.06}, "ground_state": {"method": "r²SCAN+U", "program": "dft", "energy_above_hull_meV_per_atom": 42, "magnetic_order": "antiferromagnetic"}, "notes_on_the_results": {"notes": ["Electrons: 34.2 mₑ at 5° from c, 48.4 along b and 93 at 5° from the normal to the bc plane, with a harmonic mean of 49.4. Their density-of-states mass, with all bands and valleys, is 23.5 mₑ. At the edge's own wavevector, the next band of its spin lies 0.01 eV higher. Among the states within 0.1 eV of the edge, that vertical distance falls to zero.", "The gap of these bands, 1.88 eV, is well under HSE06's, 3.45, but HSE06 can overstate the gaps of such compounds, so either may be the nearer.", "The magnetic cell is twice as large as the crystal's primitive cell. That folds the bands, so the next band can be the same one, brought from another wavevector.", "The remaining notes are on the crystal's structure and ground state.", "Another structure of this formula, one from the Materials Project in space group P4/n, lies 15 meV per atom below the crystal."], "on_the_method": {"known_error": "We have no test on magnets or on bands as narrow as its electrons' and holes', whose masses depend strongly on the functional and the U, and whose real carriers often hop as small polarons."}}, "run_times": {"this_property": ["r²SCAN+U single point with band energies, 5 runs (28 atoms, 120 k-points, spin-polarised): from 36 s (bands at 44 k-points) to 1.9 min (bands at 320 k-points) on 16 vCPUs (AMD EPYC), summing to 6.6 min.", "BoltzTraP2, band interpolation and Boltzmann transport (28 atoms, 12 bands, 334 irreducible k-points): 5 s on 4 vCPUs (Intel Xeon).", "Together these used 1.8 vCPU-hours."]}}